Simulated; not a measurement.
{"formula": "ScTiSnC", "space_group": "P-3m1", "property": "relaxed structure and formation energy", "method": {"name": "r²SCAN", "program": "dft", "known_error": "On alloys and other crystals with few anions or none in our tests, it missed measured formation enthalpies by 0.05 eV per atom and volumes by 1.5% on average. Its competing phases and elements may have used any of our builds. Put on one zero, their energies agreed within 0.13 meV per atom in nine of ten, but about one magnetic run in fifty ended in another state."}, "notes": ["A learned potential took the relaxation's first steps, and DFT finished it. No distortion of lower symmetry was looked for, except any that an order of spins or orbitals brings, so the crystal may be unstable against one.", "The values with spin–orbit coupling rest on a further run, with no atom moved. All the others leave it out.", "The hull is built from a list of measured and predicted phases of these elements, in the same method. Most of those were relaxed by a learned potential and then loosely by DFT, which in a few left the potential's cell as it was.", "In our tests the cohesive energies of 22 transition metals missed by 0.4 eV per atom on average, and a compound carries its elements' errors in proportion.", "The states at the Fermi level are averaged over about 0.1 eV.", "A label such as C1 counts that element's sites, in the structure's order.", "Our list of phases has no other structure of this formula, so none was compared.", "r²SCAN puts grey tin, the reference for Sn, about 0.1 eV per atom too far below white tin, the metal (against the real difference in Mehl et al., arXiv:2010.07168). So a metal's formation energy can be about 0.1 eV too high for each Sn atom, as our fit to measured intermetallics also finds, with a wide scatter. That changes its energy above the hull only where elemental Sn is a competing phase."], "values": {"formation_energy_eV_per_atom": -0.766, "energy_above_hull_meV_per_atom": 72, "cohesive_energy_eV_per_atom": 5.66, "band_gap_eV": 0.0, "states_at_fermi_level_per_eV_per_atom": 0.53, "unenhanced_sommerfeld_coefficient_mJ_per_K2_per_mol_of_atoms": 1.25, "density_g_per_cm3": 5.63, "volume_Å3_per_atom": 16.48, "magnetic_order": "none", "formation_energy_with_spin_orbit_eV_per_atom": -0.766, "band_gap_with_spin_orbit_eV": 0.0, "states_at_fermi_level_with_spin_orbit_per_eV_per_atom": 0.53, "dimensions_of_bonding": 3, "is_polar": false, "nearest_neighbours_Å": {"Ti–C": 2.18, "Sc–C": 2.25, "Ti–Sn": 2.97}, "neighbours": {"Sc": "3 C at 2.25 Å, 9 Sc (3 at 3.09 and 6 at 3.27 Å) and 3 Sn at 3.15 Å", "Ti": "3 C at 2.18 Å, 9 Ti (3 at 2.87 and 6 at 3.27 Å) and 3 Sn at 2.97 Å", "Sn": "3 Ti at 2.97 Å, 3 Sc at 3.15 Å and 6 Sn at 3.27 Å [anticuboctahedron]", "C1": "6 Sc at 2.25 Å [CSc₆ octahedron, angles 87 to 93°]", "C2": "6 Ti at 2.18 Å [CTi₆ octahedron, angles 83 to 97°]"}, "lowest_mixture_of_other_formulas": [{"formula": "TiC", "space_group": "Fm-3m", "share_of_atoms": 0.5, "formation_energy_eV_per_atom": -0.98, "structure_is_from": "the Materials Project"}, {"formula": "ScSn", "space_group": "I4_1/amd", "share_of_atoms": 0.5, "formation_energy_eV_per_atom": -0.695, "structure_is_by_analogy": true}], "energy_above_that_mixture_meV_per_atom": 72}, "structure": {"cell": {"a": 3.267, "c": 14.265}, "sites": [["Sc", "2d", "1/3", "2/3", 0.0857], ["Ti", "2d", "1/3", "2/3", 0.424], ["Sn", "2d", "1/3", "2/3", 0.7372], ["C", "1a", 0, 0, 0], ["C", "1b", 0, 0, 0.5]], "relaxed_in": "r²SCAN", "before_relaxation": {"source": "a calculated one from the Open Quantum Materials Database", "space_group": "P-3m1", "cell": {"a": 3.272, "c": 14.318}, "sites": [["Sc", "2d", "1/3", "2/3", 0.0855], ["Ti", "2d", "1/3", "2/3", 0.4244], ["Sn", "2d", "1/3", "2/3", 0.7369], ["C", "1a", 0, 0, 0], ["C", "1b", 0, 0, 0.5]]}}, "notes_on_the_results": {"notes": ["Through its 3 C, Sc shares edges with 3 Sc, and corners with 9 Sc (Sc–C–Sc 93 to 180°). Through its 3 C, Ti shares edges with 3 Ti, and corners with 9 Ti (Ti–C–Ti 97 to 180°). That count leaves out Sn.", "The formation energy is relative to hcp Sc (ferromagnetic in r²SCAN, unlike the real metal; the moments lower that metal by about 40 meV per Sc atom), ω-Ti (lower in r²SCAN than its usual form), grey Sn and graphite.", "No lower state came from starting with parallel or opposed spins."]}, "run_times": {"relaxation_and_ground_state": ["The learned potential PET-MAD, first guess at the structure, which DFT may not use (8 atoms): 12 s on 4 vCPUs (Intel Xeon).", "r²SCAN single point, 8 runs: from 9 s (8 atoms, 98 k-points, spin-polarised) to 35 s (16 atoms, 144 k-points, spin-polarised, light settings) on 4 vCPUs (Intel Xeon), summing to 2.4 min.", "r²SCAN single point, 2 runs (16 atoms, 144 k-points, spin-polarised, light settings): 10 to 12 s each on 16 vCPUs (AMD EPYC).", "r²SCAN relaxation (8 atoms, 288 k-points, 6 steps): 14 s on 4 vCPUs (Intel Xeon).", "r²SCAN relaxation (8 atoms, 900 k-points, 5 steps): 15 s on 16 vCPUs (Intel Xeon).", "r²SCAN single point with band energies (8 atoms, 432 k-points, bands at 221 k-points): 16 s on 16 vCPUs (Intel Xeon).", "r²SCAN single point with density of states (8 atoms, 162 k-points, 1,296-point k-mesh for the density of states): 11 s on 4 vCPUs (Intel Xeon).", "r²SCAN+SOC single point with density of states (8 atoms, 162 k-points, 1,296-point k-mesh for the density of states): 19 s on 16 vCPUs (Intel Xeon).", "Together these used 31 vCPU-minutes."]}}